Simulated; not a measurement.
{"formula": "Na3BN2", "space_group": "P2_1/c", "property": "elastic stiffness", "method": {"name": "r²SCAN, from the stresses under strains of about 1% with the atoms relaxed, at 0 K", "program": "our DFT code", "known_error": "In our tests of r²SCAN on semiconductors and insulators without moments, the bulk modulus was typically 6% from the measured one (167 crystals), and the shear modulus 4%, mostly too high (57)."}, "notes": ["The constants are the independent ones, in Voigt's notation, with x along a and y in the plane of a and b.", "The first three moduli are a polycrystal's, as Hill's means of Reuss's and Voigt's bounds, and they give the sound speeds and the Debye temperature. The hydrostatic bulk modulus is a single crystal's, in the limit of zero pressure. The minimum conductivity is Cahill's estimate of what vibrations alone would carry in the same solid fully disordered, at high temperature, and isn't the crystal's.", "An elastically stable crystal can still have unstable vibrations.", "The remaining notes are on the crystal's structure and ground state.", "The gap in r²SCAN is typically 20 to 30% too narrow, by our tests."], "structure": {"cell": {"a": 5.679, "b": 7.887, "c": 7.819, "beta": 111.3}, "sites": [["Na", "4e", 0.24, 0.0206, 0.378], ["Na", "4e", 0.2513, 0.032, 0.9917], ["Na", "4e", 0.258, 0.7084, 0.1865], ["B", "4e", 0.2141, 0.178, 0.6764], ["N", "4e", 0.0097, 0.2204, 0.1296], ["N", "4e", 0.4173, 0.075, 0.7236]], "relaxed_in": "r²SCAN", "starting_structure": "a measured one from the Crystallography Open Database"}, "values": {"bulk_modulus_GPa": 51.1, "shear_modulus_GPa": 25.5, "young_modulus_GPa": 65.6, "poisson_ratio": 0.29, "elastically_stable": true, "elastic_constants_GPa": {"C11": 87.7, "C12": 47.6, "C13": 29.4, "C22": 75.2, "C23": 29.3, "C33": 86.5, "C44": 28.1, "C55": 22.9, "C66": 37.0, "C15": 9.2, "C25": 3.3, "C35": -7.9, "C46": 4.9}, "density_g_per_cm3": 2.19, "hydrostatic_bulk_modulus_GPa": 50.9, "bulk_modulus_bounds_GPa": [50.9, 51.3], "shear_modulus_bounds_GPa": [23.8, 27.1], "universal_anisotropy_index": 0.7, "bulk_over_shear_modulus": 2.01, "young_moduli_along_x_y_z_GPa": [52.7, 47.0, 68.0], "linear_compressibilities_along_x_y_z_per_TPa": [5.06, 7.26, 7.33], "longitudinal_sound_speed_km_per_s": 6.23, "transverse_sound_speed_km_per_s": 3.41, "mean_sound_speed_km_per_s": 3.8, "debye_temperature_K": 474, "minimum_lattice_thermal_conductivity_W_per_m_K": 1.3}, "measured": ["Measured: density 2.1 g/cm³ (monoclinic).", "Measured: density 2.15 g/cm³ (monoclinic, X-ray density from lattice parameters)."], "ground_state": {"method": "r²SCAN", "program": "our DFT code", "energy_above_hull_meV_per_atom": 0, "magnetic_order": "none"}, "notes_on_the_results": {"notes": ["The remaining notes are on the crystal's structure and ground state.", "Only estimates put some other structures of this formula higher, so one may still be lower. They rest on stored DFT results in ABINIT's r²SCAN and our DFT code's r²SCAN+rVV10, shifted by a fit to the scale of our DFT code's r²SCAN. Only the shift depends on structures that a learned potential relaxed."]}, "run_times": {"this_property": ["Our DFT code, r²SCAN relaxation in a fixed cell for the elastic constants, 9 runs (24 atoms, 60 k-points): from 8 s (1 step) to 25 s (4 steps) on 16 vCPUs (AMD EPYC), summing to 2.5 min."]}}